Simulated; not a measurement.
{"material": "amorphous SiO₂/largely crystalline HfO₂ with an oxide layer of 75% Sn and 25% Tc", "family": "dipole layers between amorphous silica and largely crystalline hafnia", "design": {"dopant": "Tc", "codopant": "Sn", "share": 75}, "added_cations_1e14_per_cm2": {"Sn": 5.44, "Tc": 1.81}, "method": "Learned potentials made this structure. NEP89 quenched the two films, and PET-MAD relaxed them, and then, with every mass set to 25 u, melted the middle of the stack at 5000 K, held it at 3200 K for 4.5 ps, cooled it to 1400 K in 9 ps and then to 100 K, and relaxed it. r²SCAN at 500 eV (PAW, Γ point, dipole correction) then relaxed it for up to 12 steps, towards 0.12 eV/Å. Atoms tagged 0 stayed where the potentials put them, and those tagged 2 moved as one body. The undoped stacks' and crystalline oxides' values were calculated beforehand in the DFT code, with the same PAW files. A threshold shift is the vacuum step of a blank, which is the same stack with a layer of HfO₂, less this stack's. In trials with Tc alone, no chain of bonds joined the silica to the hafnia in 8 of 11 cells. The shift of such a cell is that of two separate faces with the oxide between them, and not of a bonded gate stack.", "check_against_measurements": "This method missed its check: for six elements, differences between mean shifts were 0.32 V off, where 0.25 was allowed and predicting no change gives 0.44. That supports a large change's direction, and not its size. The other quantities are unchecked. No measured shift was compared for Sn. No measured shift was compared for Tc.", "limits": "There is no silicon channel, gate metal or fixed charge, and the layer was put at the interface by hand. The potentials have no explicit long-range electrostatics. PET-MAD's energies favour large dipoles more than r²SCAN's do, so it probably exaggerates differences between layers. The slab's free faces can set its gap. The melt's height is fixed by an assumed volume for each oxide, which the added thickness mostly repeats.", "note": "This is one small glass. Its step scatters from glass to glass by 0.6 to 1.2 V, depending on the layer, so only the mean of many is a prediction. A state's shares are as the DFT code divides it among the atoms, and another division would give other shares.", "zero_of_the_shifts": "The blank only adds HfO₂ to HfO₂, which should shift nothing, yet its vacuum step lies 0.26 ± 0.05 V from that of the stack with no layer, for an unknown cause. So the zero of these shifts is unsure by about that much, and those from the blank were mostly more negative than the measured ones.", "threshold_shift_of_all_cells_V": {"mean": 0.016, "standard_error": 0.079, "cells": 110, "mean_from_the_stack_with_no_layer": 0.303}, "r2SCAN": {"vacuum_step_hafnia_less_silica_eV": -1.016, "slab_gap_eV": 1.276, "highest_filled_state_shares": {"Si": 0.0, "O": 0.95, "Hf": 0.05, "Sn": 0.0, "Tc": 0.0}, "lowest_empty_state_shares": {"Si": 0.01, "O": 0.49, "Hf": 0.01, "Sn": 0.01, "Tc": 0.49}, "threshold_shift_V": -0.763, "largest_force_left_eV_per_angstrom": 0.075, "dopants": {"Sn": {"effective_coordination_number": 4.49, "oxygen_bond_angstrom": 1.992, "share_of_its_oxygens_on_Si": 0.42, "share_of_its_oxygens_on_Hf": 0.35}, "Tc": {"effective_coordination_number": 4.09, "oxygen_bond_angstrom": 1.738, "share_of_its_oxygens_on_Si": 0.11, "share_of_its_oxygens_on_Hf": 0.22}}, "Si_O_Si_bridges": 42, "oxygens_on_one_Si": 12, "O_O_bonds": 0}, "structure_from_the_learned_potentials": {"cell_angstrom": [10.5, 10.5, 30.0], "elements": "Si O O Si O O O O O O O O O O Si O O O O Si O Si O Si O O O Si O O Si O Si Si O O O O O Si O O Si Si Si Si Si O O O O O O Si Si O O O Si Si Si Si O O O O O O Si Si O O O O O Hf O O Hf Hf O O O Hf Hf O Hf O Hf O O Hf O O O O O O O O O O Hf Hf O Hf O Hf Hf Hf O O Hf O O O O O O O O Hf O O O O O O Hf O O Hf O Hf Hf O Hf O Hf Hf Hf O O O Sn O O O O O Tc Sn O O O O Sn O Sn Tc O O O O O Sn O O O O Sn", "tags": "011000001100101101111111010100100110011011101011111001101100001100000110122221121212221222111222221221211121111121112211121121211222111122212122111111111111111111111111111", "positions_angstrom": [[5.218, 5.362, 7.923], [0.28, 6.755, 13.491], [8.983, 3.346, 9.32], [4.324, 3.213, 6.034], [1.137, 1.319, 5.85], [6.629, 0.207, 6.052], [0.399, 10.289, 8.004], [4.559, 6.758, 7.364], [4.227, 6.145, 11.59], [2.724, 2.133, 12.472], [2.836, 3.386, 5.392], [2.194, 7.564, 6.58], [0.941, 8.53, 9.962], [7.838, 1.337, 8.169], [1.887, 3.681, 9.142], [9.251, 5.656, 10.485], [4.456, 1.588, 6.163], [8.951, 9.174, 9.589], [5.7, 5.053, 14.161], [6.344, 10.318, 12.964], [5.53, 5.366, 9.495], [4.287, 9.942, 9.388], [1.302, 0.27, 11.387], [6.011, 2.61, 11.547], [0.028, 6.51, 5.431], [7.116, 0.061, 14.362], [10.154, 7.907, 7.585], [0.999, 9.199, 11.459], [5.563, 3.87, 5.158], [4.366, 4.037, 7.456], [2.031, 3.333, 13.354], [4.326, 9.26, 6.211], [7.028, 4.199, 5.86], [9.648, 4.807, 9.089], [9.941, 9.262, 11.984], [3.38, 8.829, 8.576], [7.637, 2.713, 6.068], [4.946, 9.018, 10.549], [1.649, 2.492, 10.171], [1.472, 2.885, 6.128], [3.913, 7.081, 14.091], [8.429, 5.234, 13.673], [7.088, 4.36, 13.685], [0.607, 7.782, 6.262], [4.11, 5.461, 14.469], [0.201, 0.11, 6.382], [8.756, 9.911, 11.044], [4.701, 3.52, 11.31], [1.641, 2.677, 14.793], [5.78, 1.269, 12.424], [3.556, 0.678, 10.189], [1.792, 2.91, 7.72], [9.182, 0.542, 6.071], [4.384, 4.925, 10.566], [8.143, 1.993, 9.583], [9.522, 5.233, 7.481], [6.651, 2.284, 10.124], [0.736, 4.776, 9.245], [10.381, 8.952, 8.817], [7.81, 1.194, 6.568], [5.103, 0.162, 6.604], [3.623, 8.076, 7.15], [3.111, 4.612, 9.636], [8.877, 1.007, 10.659], [5.194, 0.178, 8.212], [0.514, 9.245, 5.547], [6.644, 5.122, 7.155], [0.252, 3.848, 5.655], [9.777, 5.136, 5.894], [2.38, 1.393, 11.064], [3.137, 4.508, 13.597], [8.309, 4.967, 5.172], [3.636, 7.102, 20.909], [5.466, 8.467, 23.018], [5.467, 5.748, 22.833], [1.97, 7.002, 24.415], [1.968, 5.749, 22.833], [2.992, 10.34, 15.555], [8.89, 5.911, 20.652], [5.464, 1.747, 24.406], [7.284, 9.866, 20.991], [3.714, 0.454, 24.771], [9.291, 2.837, 16.504], [7.215, 9.585, 23.303], [0.216, 4.34, 23.321], [1.964, 3.222, 23.024], [3.672, 8.544, 19.45], [7.213, 2.894, 24.841], [8.963, 1.747, 24.409], [8.966, 3.225, 23.028], [3.546, 1.775, 20.617], [3.93, 3.269, 19.324], [7.385, 1.89, 20.946], [7.215, 8.149, 24.837], [1.96, 0.498, 22.82], [8.97, 5.753, 22.839], [8.963, 0.5, 22.82], [1.968, 8.469, 23.017], [5.375, 7.339, 19.129], [0.214, 2.894, 24.842], [5.464, 0.496, 22.819], [0.906, 1.458, 17.371], [3.716, 4.337, 23.313], [1.86, 0.569, 20.74], [0.235, 5.067, 21.111], [5.427, 6.0, 20.716], [3.718, 8.15, 24.836], [2.071, 5.761, 20.663], [7.209, 3.417, 19.562], [4.004, 8.67, 15.498], [7.329, 3.008, 14.662], [3.664, 4.509, 21.16], [5.467, 7.001, 24.416], [8.459, 7.832, 14.966], [4.711, 2.13, 15.349], [8.734, 2.089, 18.814], [7.213, 0.452, 24.776], [3.719, 5.706, 24.788], [5.355, 9.813, 19.211], [5.728, 8.847, 16.137], [3.302, 7.882, 17.229], [3.717, 9.585, 23.299], [7.183, 4.574, 21.246], [6.843, 0.982, 16.831], [7.217, 5.706, 24.793], [9.354, 7.632, 19.732], [8.967, 8.472, 23.025], [0.193, 9.802, 21.194], [9.174, 0.825, 20.685], [5.466, 3.221, 23.022], [0.224, 5.706, 24.796], [1.963, 1.747, 24.408], [3.325, 2.484, 17.65], [5.525, 0.712, 20.656], [7.028, 8.514, 19.443], [1.69, 7.203, 19.193], [0.218, 9.587, 23.301], [0.211, 0.452, 24.776], [8.969, 7.004, 24.422], [0.211, 8.698, 18.741], [7.216, 4.339, 23.318], [3.707, 9.78, 21.169], [3.714, 2.895, 24.837], [0.221, 8.15, 24.835], [7.615, 9.327, 15.904], [0.789, 5.649, 16.209], [7.36, 9.694, 11.838], [0.302, 8.29, 16.829], [5.495, 4.599, 19.292], [2.577, 4.841, 18.845], [9.672, 1.443, 17.362], [2.633, 1.65, 16.098], [5.07, 9.299, 13.311], [7.964, 8.788, 17.757], [2.014, 9.826, 19.112], [9.252, 0.207, 16.216], [9.944, 5.406, 12.36], [9.716, 10.476, 18.849], [2.365, 6.092, 17.298], [6.299, 2.35, 15.982], [6.357, 3.604, 17.103], [5.62, 2.094, 19.189], [8.54, 4.832, 19.084], [0.361, 1.866, 20.695], [3.78, 5.336, 16.04], [4.09, 8.03, 12.07], [2.18, 8.476, 12.278], [7.145, 7.069, 20.899], [7.046, 3.645, 12.251], [0.706, 3.912, 12.603], [10.195, 7.069, 15.367]]}, "structure_after_r2SCAN": {"cell_angstrom": [10.5, 10.5, 30.0], "elements": "Si O O Si O O O O O O O O O O Si O O O O Si O Si O Si O O O Si O O Si O Si Si O O O O O Si O O Si Si Si Si Si O O O O O O Si Si O O O Si Si Si Si O O O O O O Si Si O O O O O Hf O O Hf Hf O O O Hf Hf O Hf O Hf O O Hf O O O O O O O O O O Hf Hf O Hf O Hf Hf Hf O O Hf O O O O O O O O Hf O O O O O O Hf O O Hf O Hf Hf O Hf O Hf Hf Hf O O O Sn O O O O O Tc Sn O O O O Sn O Sn Tc O O O O O Sn O O O O Sn", "tags": "011000001100101101111111010100100110011011101011111001101100001100000110122221121212221222111222221221211121111121112211121121211222111122212122111111111111111111111111111", "positions_angstrom": [[5.218, 5.362, 7.923], [0.332, 6.901, 13.222], [8.943, 3.384, 9.323], [4.324, 3.213, 6.034], [1.137, 1.319, 5.85], [6.629, 0.207, 6.052], [0.399, 10.289, 8.004], [4.559, 6.758, 7.364], [4.154, 6.225, 11.493], [2.706, 2.12, 12.461], [2.836, 3.386, 5.392], [2.194, 7.564, 6.58], [0.917, 8.51, 9.981], [7.838, 1.337, 8.169], [1.89, 3.741, 9.106], [9.202, 5.743, 10.398], [4.456, 1.588, 6.163], [8.956, 9.225, 9.583], [5.741, 5.066, 14.043], [6.312, 10.436, 12.856], [5.545, 5.382, 9.488], [4.289, 9.947, 9.373], [1.238, 0.336, 11.24], [5.938, 2.696, 11.418], [0.028, 6.51, 5.431], [7.071, 0.306, 14.248], [10.154, 7.907, 7.585], [0.982, 9.267, 11.439], [5.563, 3.87, 5.158], [4.366, 4.037, 7.456], [2.041, 3.403, 13.254], [4.326, 9.26, 6.211], [7.028, 4.199, 5.86], [9.615, 4.83, 9.069], [9.932, 9.365, 11.98], [3.38, 8.829, 8.576], [7.637, 2.713, 6.068], [4.984, 9.031, 10.516], [1.744, 2.578, 10.165], [1.472, 2.885, 6.128], [3.993, 7.115, 13.966], [8.44, 5.332, 13.489], [7.132, 4.416, 13.522], [0.607, 7.782, 6.262], [4.158, 5.484, 14.33], [0.201, 0.11, 6.382], [8.746, 9.979, 11.026], [4.6, 3.57, 11.219], [1.664, 2.804, 14.714], [5.723, 1.345, 12.28], [3.567, 0.666, 10.195], [1.792, 2.91, 7.72], [9.182, 0.542, 6.071], [4.334, 4.997, 10.498], [8.091, 2.043, 9.559], [9.522, 5.233, 7.481], [6.569, 2.354, 10.0], [0.698, 4.779, 9.268], [10.381, 8.952, 8.817], [7.81, 1.194, 6.568], [5.103, 0.162, 6.604], [3.623, 8.076, 7.15], [3.082, 4.752, 9.523], [8.803, 1.08, 10.665], [5.194, 0.178, 8.212], [0.514, 9.245, 5.547], [6.644, 5.122, 7.155], [0.252, 3.848, 5.655], [9.777, 5.136, 5.894], [2.388, 1.417, 11.029], [3.176, 4.56, 13.439], [8.309, 4.967, 5.172], [3.793, 7.152, 20.492], [5.672, 8.522, 22.698], [5.673, 5.803, 22.513], [2.175, 7.057, 24.095], [2.174, 5.804, 22.513], [3.038, 10.352, 15.324], [9.079, 5.958, 20.345], [5.67, 1.802, 24.087], [7.503, 9.935, 20.702], [3.92, 0.509, 24.451], [9.577, 2.974, 16.292], [7.421, 9.64, 22.984], [0.422, 4.394, 23.001], [2.169, 3.277, 22.705], [3.965, 8.642, 19.113], [7.418, 2.949, 24.521], [9.168, 1.802, 24.089], [9.171, 3.28, 22.708], [3.736, 1.83, 20.284], [4.129, 3.33, 19.004], [7.582, 1.962, 20.66], [7.42, 8.204, 24.517], [2.165, 0.553, 22.5], [9.175, 5.808, 22.52], [9.168, 0.555, 22.5], [2.173, 8.524, 22.697], [5.649, 7.41, 18.838], [0.419, 2.948, 24.522], [5.67, 0.551, 22.499], [1.114, 1.461, 17.184], [3.921, 4.392, 22.994], [2.076, 0.61, 20.427], [0.411, 5.091, 20.81], [5.616, 6.06, 20.397], [3.923, 8.205, 24.516], [2.241, 5.782, 20.355], [7.398, 3.492, 19.26], [4.124, 8.736, 15.327], [7.491, 3.047, 14.431], [3.872, 4.568, 20.835], [5.672, 7.056, 24.096], [8.589, 8.073, 14.677], [4.827, 2.05, 15.004], [8.891, 2.159, 18.535], [7.418, 0.507, 24.456], [3.925, 5.76, 24.468], [5.606, 9.885, 18.91], [5.844, 8.972, 15.964], [3.473, 7.89, 17.038], [3.922, 9.64, 22.98], [7.391, 4.635, 20.927], [6.926, 1.006, 16.674], [7.422, 5.76, 24.474], [9.46, 7.728, 19.454], [9.172, 8.526, 22.706], [0.394, 9.838, 20.845], [9.368, 0.91, 20.392], [5.672, 3.276, 22.702], [0.43, 5.761, 24.477], [2.168, 1.802, 24.088], [3.608, 2.438, 17.348], [5.739, 0.78, 20.357], [7.305, 8.545, 19.202], [1.664, 7.121, 18.86], [0.423, 9.642, 22.982], [0.417, 0.507, 24.457], [9.174, 7.059, 24.102], [0.376, 8.778, 18.486], [7.421, 4.394, 22.999], [3.936, 9.848, 20.849], [3.919, 2.95, 24.517], [0.426, 8.205, 24.516], [7.721, 9.497, 15.718], [0.832, 5.812, 15.923], [7.347, 9.742, 11.809], [0.524, 8.481, 16.537], [5.691, 4.673, 18.96], [2.699, 4.819, 18.545], [9.87, 1.533, 17.107], [2.732, 1.668, 15.859], [5.082, 9.386, 13.24], [8.209, 8.814, 17.473], [2.213, 9.811, 18.828], [9.365, 0.369, 15.91], [9.971, 5.48, 12.221], [9.867, 10.552, 18.534], [2.383, 6.156, 17.083], [6.404, 2.269, 15.651], [6.33, 3.562, 16.712], [5.83, 2.169, 18.906], [8.705, 4.919, 18.749], [0.572, 1.908, 20.38], [3.803, 5.34, 15.885], [4.087, 8.091, 12.017], [2.219, 8.654, 12.27], [7.338, 7.114, 20.66], [6.993, 3.734, 12.08], [0.727, 3.986, 12.488], [10.316, 7.304, 15.115]]}, "run_times": ["melt and quench of 2 cells with the learned potential PET-MAD, 64 runs (171 atoms): 4,347 to 7,940 s each on 4 vCPUs (AMD EPYC).", "r²SCAN relaxation, 126 runs (171 atoms): 133 to 1,594 s each on 16 vCPUs (AMD EPYC, Intel Xeon).", "HSE06 single point, 4 runs (171 atoms): 742 to 1,314 s each on 16 vCPUs (AMD EPYC)."]}